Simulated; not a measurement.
{"formula": "Sr2NdCu2GaO7", "space_group": "Ima2", "property": "spontaneous polarisation and its reversal", "method": {"name": "r²SCAN, by the Berry phase along a path from a relaxed non-polar structure, at 0 K", "program": "Our DFT code, with our own scripts for that structure, the path, the branch and the barrier", "known_error": "In our tests on 22 ferroelectric phases, the polarisation at 0 K was typically 28% from the one measured at finite temperature and usually too high, by half or more in all five with barriers under 5 meV per atom. At worst it was 6.6 times the measured one in SrBi₂Ta₂O₉ and 3.5 times in Sn₂P₂S₆, or 1.9 and 2.3 times other published values, which we took up only after seeing those misses. No measurement tests the barrier or the field."}, "notes": ["The polarisation is the change from the reference, a non-polar structure halfway to the reversed crystal, on the one branch that the Berry phase follows over 6 points of a path from there to the crystal, which are interpolated and not relaxed. It is the charge that this route carries, and one that moves other atoms, or turns whole molecules, can give another size or the opposite sign.", "The reference was relaxed with its symmetry held, and is given with its own axes, origin and order of sites.", "The shifts of the crystal's sites run from the reference to the crystal, and are measured from the mean of the O atoms.", "The reference is the top of the path. Another route could be easier.", "The ideal field comes from the path's steepest slope of the energy against the polarisation, with the whole crystal turning over at once. Real crystals switch at far lower fields, by moving the walls between domains, if they don't break down first.", "References were sought only in the crystal's primitive cell. An antipolar order that needs a larger cell wasn't tried, and could lie far lower, even below the crystal.", "The tests that give the known error had no compound of Nd.", "The remaining notes are on the crystal's structure and ground state.", "Nd is calculated as trivalent, with its 4f electrons held in the core, so their moment and levels are left out. Its PAW file is pslibrary's, regenerated with an added f projector that was set by agreement with VASP.", "r²SCAN can choose the wrong magnetic order, or give one to a crystal that really has none."], "caution": "The crystal's structure or ground state is in some doubt; see the notes after the results.", "values": {"spontaneous_polarisation_μC_per_cm2": 23.2, "switching_barrier_upper_bound_meV_per_atom": 44.8, "polar_well_depth_upper_bound_meV_per_atom": 44.8, "ideal_switching_field_upper_bound_MV_per_cm": 36.3, "its_components_along_the_axes_μC_per_cm2": {"c": -23.2}, "quanta_between_branches_μC_per_cm2": {"c": 25.1}, "shifts_along_the_polarisation_Å": {"Sr": 0.14, "Nd": 0.13, "Cu": 0.12, "Ga": 0.34, "O1": -0.5, "O2": 0.13, "O3": 0.12, "O4": 0.0}, "reference_band_gap_eV": 0.39, "reference_energy_above_the_crystal_meV_per_atom": 44.8, "reference_structure": {"space_group": "Imma", "cell": {"a": 5.38, "b": 23.222, "c": 5.546}, "sites": [["Sr", "8h", 0, 0.1518, 0.0178], ["Nd", "4a", 0, 0, 0], ["Cu", "8h", 0, 0.0746, 0.5012], ["Ga", "4e", 0, 0.25, 0.5714], ["O", "4e", 0, 0.25, 0.9], ["O", "8g", 0.25, 0.0658, 0.25], ["O", "8g", 0.25, 0.5677, 0.25], ["O", "8h", 0, 0.1768, 0.4608]]}}, "structure": {"cell": {"a": 23.022, "b": 5.535, "c": 5.424}, "sites": [["Sr", "8c", 0.1524, 0.0174, 0], ["Nd", "4a", 0, 0, 0.0033], ["Cu", "8c", 0.0756, 0.501, 0.0037], ["Ga", "4b", 0.25, 0.5705, 0.9637], ["O", "4b", 0.25, 0.6233, 0.6179], ["O", "8c", 0.0661, 0.2481, 0.2522], ["O", "8c", 0.0686, 0.7505, 0.7544], ["O", "8c", 0.1771, 0.046, 0.5275]], "relaxed_in": "r²SCAN", "starting_structure": "a calculated one from the Materials Project"}, "ground_state": {"method": "r²SCAN", "program": "our DFT code", "energy_above_hull_meV_per_atom": 0, "magnetic_order_without_4f_moments": "antiferromagnetic"}, "notes_on_the_results": {"notes": ["The path has a gap at every point that was calculated.", "Another reference, in space group P4/mmm, lies 133 meV per atom above the crystal. Its unrelaxed path's barrier is 133 meV per atom. It gives the same polarisation.", "The remaining notes are on the crystal's structure and ground state.", "Without a U, the gap in r²SCAN of a compound with moments on an open d shell can be several times too narrow."]}, "run_times": {"this_property": ["Our DFT code, r²SCAN relaxation, 2 runs (26 atoms, 64 k-points, spin-polarised): 43 s (8 steps) and 77 s (7 steps) on 16 vCPUs (Intel Xeon).", "Our DFT code, r²SCAN single point, 2 runs (26 atoms, 147 k-points, spin-polarised): 25 to 39 s each on 16 vCPUs (Intel Xeon).", "Our DFT code, r²SCAN single point with band energies, 12 runs (26 atoms, 147 k-points, spin-polarised): from 18 s (bands at 10 k-points) to 2.1 min (bands at 95 k-points) on 16 vCPUs, summing to 11 min.", "Our DFT code, r²SCAN single point with Berry-phase polarisation, 12 runs (26 atoms, 5×5×5 k-mesh, spin-polarised): 22 s to 1.9 min each on 16 vCPUs (Intel Xeon), summing to 15 min.", "Together these used 7.8 vCPU-hours."]}}